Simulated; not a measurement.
{"formula": "Dy2CdGe2", "space_group": "P4/mbm", "property": "electric field gradients and quadrupole couplings", "method": {"name": "r²SCAN", "program": "our DFT code", "known_error": "In our tests on 74 crystals, 83 quadrupole couplings of various elements lay typically 10% from the measured ones, and within 25% four times in five, though small ones can be far off."}, "notes": ["The gradients are for atoms at rest. Vzz is the tensor's principal value of largest size. A coupling is the size of eQVzz/h, for the isotope's tabulated quadrupole moment Q (Stone, IAEA, INDC(NDS)-0833, 2021).", "In our tests on five metals of lanthanides with 4f in the core, each relaxed in both codes, our DFT code's and VASP's gradients at atoms other than the lanthanide and Pt differed by up to a quarter, and small ones and their asymmetries by more.", "Any hyperfine field from the 4f moments of Dy is left out.", "The remaining notes are on the crystal's structure and ground state.", "Dy is calculated as trivalent, with its 4f electrons held in the core, so their moment and levels are left out. Its PAW file is pslibrary's, regenerated with an added f projector that was set by agreement with VASP."], "caution": "Some of these results are doubtful; see the notes after them.", "structure": {"cell": {"a": 7.285, "c": 4.167}, "sites": [["Dy", "4g", 0.1789, 0.6789, 0], ["Cd", "2b", 0, 0, 0.5], ["Ge", "4h", 0.3792, 0.8792, 0.5]], "relaxed_in": "r²SCAN", "starting_structure": "a calculated one from the Materials Project"}, "values": {"sites": {"Dy": {"Vzz_1e21_V_per_m2": null}, "Cd": {"Vzz_1e21_V_per_m2": -3.76, "asymmetry": 0.0}, "Ge": {"Vzz_1e21_V_per_m2": -11.4, "asymmetry": 0.38, "Vzz_axis": "along c", "isotope": "73Ge", "quadrupole_coupling_size_MHz": 54.2, "highest_NQR_line_MHz": 8.93}}}, "ground_state": {"method": "r²SCAN", "program": "our DFT code", "energy_above_hull_meV_per_atom": 0, "magnetic_order_without_4f_moments": "none"}, "notes_on_the_results": {"notes": ["In 10²¹ V/m², Vzz comes out as +7.73 (asymmetry 0.92) at Dy. That isn't given as a value, since the 4f electrons are frozen as a round shell, which leaves out their own gradient.", "By Löwdin's projections, Ge's p orbital along the axis of Vzz holds 1.19 electrons, and the two across it 1.03 each on average. These counts move charge from anions to cations, so they compare only between sites with like neighbours, and to about 0.03 electron. In our tests an imbalance of under 0.2 electron followed the gradient poorly.", "At Cd, a coarser mesh of k-points may change the gradient by up to a quarter, or by 0.04 × 10²¹ V/m² where it is small.", "Where the asymmetry is near 1, Vzz's sign and axis say little."]}, "run_times": {"this_property": ["Our DFT code, r²SCAN single point with electric field gradients, 2 runs (10 atoms): 8 s (882 k-points) and 16 s (1,792 k-points) on 16 vCPUs (AMD EPYC).", "Our DFT code, r²SCAN single point (10 atoms, 384 k-points): 33 s on 4 vCPUs (AMD EPYC).", "Together these used 8.6 vCPU-minutes."]}}